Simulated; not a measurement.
{"formula": "FePt6Cu2", "space_group": "P4_2/mnm", "property": "band gap", "method": {"name": "HSE06, without phonons or spin–orbit coupling", "program": "dft", "known_error": "In our tests HSE06 closed several narrow gaps, of up to 0.3 eV, and an optical one of 0.75 eV. A zero can also be false where the real crystal has a lower symmetry."}, "notes": ["The remaining notes are on the crystal's structure and ground state.", "r²SCAN puts the magnetic metals Cr, Fe and Co too low in energy beside many of their compounds, so one that has been made can seem unstable, most of all where that element is among its competing phases.", "r²SCAN can give a metal moments that are too large, or that the real one lacks, and can choose the wrong order."], "values": {"band_gap_eV": 0.0}, "structure": {"cell": {"a": 8.115, "c": 3.886}, "sites": [["Fe", "2a", 0, 0, 0], ["Pt", "4f", 0.348, 0.348, 0], ["Pt", "8i", 0.0055, 0.3252, 0], ["Cu", "4g", 0.3251, 0.6749, 0]], "relaxed_in": "r²SCAN", "starting_structure": "a calculated one from the Alexandria database"}, "ground_state": {"method": "r²SCAN", "program": "dft", "energy_above_hull_meV_per_atom": 12, "band_gap_eV": 0.0, "band_gap_with_spin_orbit_eV": 0.0, "magnetic_order": "ferromagnetic"}, "notes_on_the_results": {"notes": ["Neither spin has a gap at the Fermi level in HSE06."]}, "run_times": {"this_property": ["HSE06 single point with band energies (18 atoms, 64 k-points, bands at 7 k-points, spin-polarised): 97 s on 32 vCPUs (Intel Xeon).", "HSE06 single point (18 atoms, 64 k-points, spin-polarised): 82 s on 16 vCPUs (AMD EPYC).", "Together these used 74 vCPU-minutes."]}}